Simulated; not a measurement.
{"material": "amorphous Al₂Zr₂O₇ on monolayer MoTe₂", "family": "amorphous insulators on monolayer channels", "design": {"channel": "MoTe2", "host": "Zr", "guest": "Al", "share": 0.5, "nitrogen": 0}, "what": "one periodic stack of amorphous Al₂Zr₂O₇ and monolayer MoTe₂, with two interfaces", "formula": "Al28Mo12Zr28H8O102Te24", "method": "A stack is periodic, with one perfect trigonal prismatic sheet of 12 formula units between the two faces of a film of the insulator. The film was melted and quenched alone by the learned potential PET-MAD, with every mass set to 25 u, and four hydrogens on each face, which extra anions balance (two H₂O in an oxide). Restraints kept it within 21 Å, the anions apart, and each hydrogen on an anion near its face. That potential, with D3's dispersion, laid the sheet on the film and set the stack's height. Then r²SCAN+rVV10 relaxed its atoms for up to about eight steps at Γ, and r²SCAN at one other k-point lined up the sheet and the film's middle by the potentials at their atoms. The insulator's edges are medians over 6 cells of the glass alone, which PET-MAD quenched and r²SCAN relaxed. They are from PBE0 with 1/ε∞ of exact exchange, in one snapshot of PET-MAD's zero-point and 300 K vibrations. The sheet is cut from the 2H crystal, as r²SCAN+rVV10 relaxes that. Its edges are the free sheet's in HSE06, each moved as spin–orbit coupling moves r²SCAN's. The code is our DFT code, but for the crystal, the spin–orbit shifts and the glass's ε∞, which are VASP's.", "check_against_measurements": {"summary": "This method failed its check, against 20 barriers for holes by photoemission on MoS₂ and WS₂ of one or more layers. A change of insulator was 1.31 eV off (root mean square), where 0.5 was allowed and predicting no change gives 1.28. The values were 1.0 eV off, and the worst, one each of TiO₂ and ZnO, 2.5 eV. Three changes of channel on silica were 0.95 eV off, against 0.57. Six conduction edges by internal photoemission were from 0.4 eV too low to 1.4 eV too high. These figures are from before hydrogen was tethered to the anions in the melt. The channel's gap, which the barrier for electrons subtracts, is unchecked, as are the density, the permittivity and the bonds.", "properties": {}}, "caveats": ["The barriers rest on the dipoles of the film's faces, which the potential and the assumed amount of hydrogen set, and the standard errors leave that out. The potential feels no long-range field, and nothing keeps a film unpolarised. So a stack's barriers are for the film's middle, between faces whose own can differ by 2 eV. An insulator that is grown on a sheet may meet it quite differently, and its screening of the sheet's gap isn't included.", "A stack has a gap if r²SCAN gives it over 0.3 eV at its one k-point. The others are averaged in, and the mean is unsound if they are the majority.", "By our own rule, a cell is partly crystallised if its cations' strongest Bragg peak is over half a perfect crystal's. Glassy ones have 0.15 to 0.4 of it, and some lie between.", "The hybrid's gaps of these glasses can miss those of real films by about 2 eV either way. Silica's is 9.9 eV against a measured 8.9 (Afanas'ev and Stesmans, 2000).", "The quick quench leaves defects in some films, such as molecules of water, or silicon with under four anions."], "this_stack": {"electron_barrier_ev": 1.326, "hole_barrier_ev": 3.632, "r2scan_gap_at_one_k_point_ev": 1.521}, "mean_of_all_stacks": {"electron_barrier_ev": 1.435, "hole_barrier_ev": 3.525, "percent_with_a_gap": 100.0}, "partly_crystallised": false, "strongest_bragg_peak_of_the_cations": 0.245, "closest_pair_across_without_hydrogen": {"atoms": "Te–O", "angstrom": 3.03}, "hydrogens_on_no_anion": 0, "quench_ps": 13.8, "structure_from_learned_potential": {"lattice_angstrom": [[12.271, 0.0, 0.0], [-6.135, 10.627, 0.0], [0.0, 0.0, 25.484]], "sites_fractional": [["Mo", 0.1889, 0.666, 0.0667], ["Te", 0.8558, 0.3323, 0.9964], ["Te", 0.8553, 0.3312, 0.1371], ["Mo", 0.3565, 0.0005, 0.067], ["Te", 0.022, 0.6664, 0.9969], ["Te", 0.0229, 0.665, 0.1385], ["Mo", 0.1885, 0.1663, 0.0674], ["Te", 0.8592, 0.8335, 0.9978], ["Te", 0.8547, 0.8321, 0.1378], ["Mo", 0.3566, 0.4991, 0.0654], ["Te", 0.0221, 0.1657, 0.9966], ["Te", 0.022, 0.1658, 0.1381], ["Mo", 0.5233, 0.8319, 0.0658], ["Te", 0.1889, 0.4995, 0.9956], ["Te", 0.1915, 0.4998, 0.1366], ["Mo", 0.5218, 0.3319, 0.0664], ["Te", 0.1882, 0.9997, 0.9982], ["Te", 0.1903, 0.0008, 0.1386], ["Mo", 0.6898, 0.6659, 0.066], ["Te", 0.355, 0.3311, 0.9958], ["Te", 0.355, 0.3328, 0.1366], ["Mo", 0.8556, 0.9996, 0.0675], ["Te", 0.524, 0.6659, 0.9949], ["Te", 0.5234, 0.6646, 0.1356], ["Mo", 0.6887, 0.1647, 0.0666], ["Te", 0.3558, 0.8326, 0.9957], ["Te", 0.3574, 0.8336, 0.1357], ["Mo", 0.8567, 0.4994, 0.067], ["Te", 0.5224, 0.1654, 0.9962], ["Te", 0.5229, 0.1665, 0.1376], ["Mo", 0.0234, 0.8323, 0.0688], ["Te", 0.6895, 0.4986, 0.996], ["Te", 0.6899, 0.5, 0.1364], ["Mo", 0.0231, 0.3329, 0.0668], ["Te", 0.6897, 0.9981, 0.9956], ["Te", 0.6872, 0.9973, 0.1373], ["O", 0.1943, 0.2017, 0.7509], ["O", 0.7472, 0.5517, 0.3229], ["O", 0.4654, 0.9869, 0.2823], ["O", 0.2484, 0.2228, 0.3089], ["Zr", 0.79, 0.8363, 0.6286], ["O", 0.2449, 0.4211, 0.4819], ["Al", 0.2273, 0.31, 0.5278], ["O", 0.8594, 0.9377, 0.4052], ["O", 0.9318, 0.7817, 0.6087], ["O", 0.9731, 0.3575, 0.4245], ["Zr", 0.5246, 0.0869, 0.5709], ["Al", 0.2374, 0.9664, 0.3838], ["O", 0.7321, 0.6004, 0.7605], ["O", 0.5243, 0.8127, 0.8789], ["O", 0.7809, 0.3526, 0.8025], ["Al", 0.0772, 0.4309, 0.5804], ["O", 0.4719, 0.2594, 0.4736], ["O", 0.7273, 0.9442, 0.6833], ["Al", 0.881, 0.7526, 0.7636], ["O", 0.9635, 0.6658, 0.7551], ["O", 0.419, 0.8768, 0.5835], ["Zr", 0.866, 0.2644, 0.7722], ["O", 0.8265, 0.0956, 0.8012], ["O", 0.1075, 0.9953, 0.3873], ["O", 0.9805, 0.0568, 0.3093], ["O", 0.4429, 0.9379, 0.7039], ["O", 0.7642, 0.8201, 0.885], ["Al", 0.5646, 0.7768, 0.2859], ["O", 0.1441, 0.3273, 0.5837], ["O", 0.9172, 0.3118, 0.6243], ["Zr", 0.6348, 0.3866, 0.5081], ["Al", 0.3387, 0.5757, 0.6964], ["Al", 0.4076, 0.4934, 0.8151], ["O", 0.6034, 0.4938, 0.4367], ["O", 0.8227, 0.5298, 0.4859], ["O", 0.2308, 0.5815, 0.5543], ["Zr", 0.5943, 0.0064, 0.343], ["Al", 0.807, 0.0246, 0.4423], ["Zr", 0.1566, 0.406, 0.4095], ["O", 0.0403, 0.6688, 0.5276], ["Zr", 0.5199, 0.8504, 0.6444], ["Zr", 0.2222, 0.0256, 0.5184], ["Al", 0.0088, 0.5248, 0.3313], ["Al", 0.1089, 0.28, 0.7336], ["O", 0.6365, 0.0491, 0.6199], ["Zr", 0.9754, 0.0298, 0.5389], ["O", 0.4836, 0.4441, 0.3429], ["O", 0.6089, 0.767, 0.6031], ["Zr", 0.4954, 0.1416, 0.4308], ["O", 0.8264, 0.7313, 0.4575], ["Zr", 0.0759, 0.7337, 0.8262], ["O", 0.1357, 0.9772, 0.682], ["Zr", 0.3126, 0.7045, 0.3912], ["Al", 0.1192, 0.131, 0.3469], ["O", 0.1149, 0.2424, 0.3883], ["Zr", 0.6118, 0.6667, 0.7393], ["O", 0.0667, 0.5106, 0.2573], ["Al", 0.608, 0.5422, 0.2996], ["O", 0.4837, 0.9349, 0.4039], ["O", 0.0265, 0.9022, 0.4896], ["O", 0.5696, 0.4006, 0.5977], ["O", 0.494, 0.171, 0.6419], ["O", 0.6243, 0.178, 0.3551], ["O", 0.7594, 0.0998, 0.3964], ["O", 0.3963, 0.7489, 0.4677], ["O", 0.3854, 0.0992, 0.3654], ["O", 0.3545, 0.5474, 0.3978], ["O", 0.5558, 0.6251, 0.8218], ["O", 0.6623, 0.9057, 0.4742], ["O", 0.0643, 0.353, 0.7831], ["Zr", 0.4044, 0.3107, 0.7426], ["O", 0.452, 0.2168, 0.2668], ["Al", 0.4178, 0.2571, 0.6069], ["Zr", 0.841, 0.8975, 0.3214], ["O", 0.8829, 0.8025, 0.2689], ["O", 0.9131, 0.5189, 0.3922], ["O", 0.2879, 0.512, 0.8369], ["O", 0.201, 0.8632, 0.7719], ["O", 0.0951, 0.5882, 0.8312], ["Al", 0.5186, 0.9042, 0.4683], ["O", 0.7215, 0.1793, 0.7134], ["Al", 0.6278, 0.7772, 0.8484], ["Zr", 0.5246, 0.5564, 0.5872], ["O", 0.8085, 0.4867, 0.6614], ["O", 0.5113, 0.4447, 0.2476], ["Zr", 0.2159, 0.7263, 0.589], ["O", 0.3832, 0.5323, 0.6338], ["Zr", 0.8067, 0.4824, 0.7496], ["O", 0.4775, 0.6131, 0.5163], ["O", 0.6349, 0.6918, 0.2976], ["O", 0.3424, 0.2856, 0.6608], ["O", 0.6914, 0.8342, 0.7843], ["O", 0.1644, 0.1576, 0.5049], ["O", 0.6912, 0.929, 0.306], ["O", 0.219, 0.8053, 0.3723], ["O", 0.8192, 0.8475, 0.5407], ["Al", 0.931, 0.4493, 0.6551], ["O", 0.9111, 0.1083, 0.491], ["O", 0.9801, 0.4048, 0.5267], ["Al", 0.3844, 0.0734, 0.296], ["O", 0.1563, 0.5481, 0.354], ["O", 0.8854, 0.0293, 0.609], ["O", 0.932, 0.4261, 0.7227], ["O", 0.6357, 0.5952, 0.6581], ["Zr", 0.7825, 0.5797, 0.4097], ["Al", 0.102, 0.8911, 0.6224], ["O", 0.6055, 0.6937, 0.411], ["O", 0.8834, 0.3644, 0.3184], ["O", 0.4415, 0.7777, 0.3254], ["Al", 0.4018, 0.3124, 0.2954], ["Al", 0.6563, 0.4611, 0.6568], ["Zr", 0.6574, 0.7306, 0.4847], ["O", 0.1994, 0.3989, 0.6886], ["O", 0.0143, 0.6635, 0.3026], ["O", 0.383, 0.1314, 0.7481], ["Zr", 0.9993, 0.5228, 0.4756], ["O", 0.1081, 0.0198, 0.5848], ["Al", 0.2688, 0.3681, 0.6322], ["O", 0.6892, 0.6035, 0.5403], ["O", 0.238, 0.7462, 0.2576], ["Al", 0.1693, 0.7948, 0.3041], ["O", 0.1603, 0.8446, 0.8854], ["O", 0.1564, 0.7853, 0.657], ["O", 0.295, 0.9965, 0.4514], ["Zr", 0.2624, 0.7825, 0.7145], ["Al", 0.9631, 0.8813, 0.4227], ["O", 0.2224, 0.954, 0.3018], ["Zr", 0.8181, 0.1334, 0.6483], ["O", 0.4979, 0.7227, 0.7042], ["O", 0.4216, 0.5015, 0.7407], ["O", 0.6516, 0.2617, 0.5499], ["O", 0.8158, 0.8025, 0.7076], ["O", 0.1827, 0.5852, 0.4519], ["Al", 0.3976, 0.8267, 0.2616], ["Al", 0.4939, 0.5342, 0.4], ["O", 0.2476, 0.6169, 0.7446], ["O", 0.3228, 0.7091, 0.6533], ["O", 0.5947, 0.3619, 0.7153], ["Zr", 0.8995, 0.7151, 0.531], ["O", 0.9502, 0.1679, 0.7113], ["Al", 0.8898, 0.6923, 0.3065], ["Zr", 0.8417, 0.9806, 0.7513], ["O", 0.4128, 0.3542, 0.8156], ["O", 0.6893, 0.3048, 0.4432], ["Al", 0.3173, 0.591, 0.4972], ["O", 0.1957, 0.8802, 0.5678], ["O", 0.9826, 0.9331, 0.7733], ["O", 0.0701, 0.5473, 0.6218], ["O", 0.5273, 0.0412, 0.4936], ["O", 0.9043, 0.762, 0.3694], ["O", 0.9043, 0.7346, 0.8355], ["Zr", 0.801, 0.2852, 0.393], ["O", 0.4977, 0.7904, 0.2286], ["Zr", 0.1715, 0.021, 0.751], ["O", 0.3628, 0.3579, 0.5676], ["O", 0.3796, 0.1333, 0.5614], ["Zr", 0.5328, 0.1317, 0.7092], ["Al", 0.1713, 0.5156, 0.8015], ["H", 0.1385, 0.5991, 0.2512], ["H", 0.5382, 0.4009, 0.2241], ["H", 0.8596, 0.3355, 0.283], ["H", 0.1045, 0.458, 0.2567], ["H", 0.8694, 0.7697, 0.8606], ["H", 0.8133, 0.9079, 0.8933], ["H", 0.4367, 0.7558, 0.8719], ["H", 0.1955, 0.9143, 0.9093]]}, "structure_after_r2scan": {"lattice_angstrom": [[12.271, 0.0, 0.0], [-6.135, 10.627, 0.0], [0.0, 0.0, 25.484]], "sites_fractional": [["Mo", 0.2106, 0.6689, 0.0652], ["Te", 0.8822, 0.3389, 0.9955], ["Te", 0.8806, 0.337, 0.1343], ["Mo", 0.3831, 0.0117, 0.0644], ["Te", 0.047, 0.6707, 0.9942], ["Te", 0.0474, 0.6714, 0.1368], ["Mo", 0.2096, 0.1692, 0.0648], ["Te", 0.8861, 0.8399, 0.9962], ["Te", 0.8813, 0.8386, 0.1341], ["Mo", 0.3822, 0.5093, 0.0638], ["Te", 0.0472, 0.1729, 0.9933], ["Te", 0.0472, 0.172, 0.1366], ["Mo", 0.5514, 0.8379, 0.0641], ["Te", 0.2142, 0.5063, 0.9932], ["Te", 0.217, 0.5062, 0.1358], ["Mo", 0.5516, 0.3382, 0.064], ["Te", 0.2149, 0.0073, 0.9952], ["Te", 0.2161, 0.007, 0.1366], ["Mo", 0.713, 0.6692, 0.0636], ["Te", 0.3807, 0.3383, 0.9948], ["Te", 0.38, 0.3381, 0.1321], ["Mo", 0.8821, 0.0092, 0.0649], ["Te", 0.5488, 0.6718, 0.9924], ["Te", 0.5502, 0.6717, 0.1347], ["Mo", 0.7115, 0.1683, 0.0643], ["Te", 0.3805, 0.8388, 0.9953], ["Te", 0.3823, 0.8418, 0.1323], ["Mo", 0.8813, 0.5076, 0.0652], ["Te", 0.5493, 0.1726, 0.9925], ["Te", 0.5495, 0.1732, 0.1359], ["Mo", 0.0527, 0.8384, 0.0657], ["Te", 0.716, 0.5051, 0.9928], ["Te", 0.7145, 0.506, 0.1354], ["Mo", 0.0517, 0.339, 0.065], ["Te", 0.7151, 0.0048, 0.9932], ["Te", 0.7136, 0.0039, 0.1359], ["O", 0.1893, 0.2012, 0.7518], ["O", 0.7439, 0.5512, 0.3239], ["O", 0.4586, 0.9834, 0.2825], ["O", 0.2459, 0.2231, 0.3109], ["Zr", 0.7826, 0.8336, 0.6294], ["O", 0.2384, 0.4198, 0.483], ["Al", 0.2215, 0.3085, 0.5286], ["O", 0.8537, 0.9349, 0.4067], ["O", 0.927, 0.7815, 0.609], ["O", 0.9668, 0.3544, 0.4248], ["Zr", 0.5171, 0.0839, 0.5716], ["Al", 0.2314, 0.9635, 0.3833], ["O", 0.7262, 0.6006, 0.7607], ["O", 0.5256, 0.8281, 0.8734], ["O", 0.7711, 0.3494, 0.8014], ["Al", 0.0747, 0.4322, 0.5804], ["O", 0.4655, 0.2547, 0.4737], ["O", 0.7207, 0.9422, 0.6837], ["Al", 0.8755, 0.7527, 0.7637], ["O", 0.9567, 0.6644, 0.7555], ["O", 0.4117, 0.874, 0.5841], ["Zr", 0.859, 0.2627, 0.7731], ["O", 0.8183, 0.0935, 0.8007], ["O", 0.1015, 0.9928, 0.3879], ["O", 0.9752, 0.0586, 0.3111], ["O", 0.4348, 0.9346, 0.7041], ["O", 0.7605, 0.8213, 0.8837], ["Al", 0.5611, 0.7744, 0.2874], ["O", 0.1392, 0.3269, 0.5846], ["O", 0.91, 0.3093, 0.625], ["Zr", 0.6283, 0.3805, 0.5073], ["Al", 0.3322, 0.5744, 0.6971], ["Al", 0.4005, 0.4917, 0.8166], ["O", 0.5986, 0.491, 0.4373], ["O", 0.8159, 0.5266, 0.4865], ["O", 0.2265, 0.5814, 0.5549], ["Zr", 0.588, 0.0034, 0.3425], ["Al", 0.8012, 0.0228, 0.4428], ["Zr", 0.1505, 0.4026, 0.4104], ["O", 0.0338, 0.6665, 0.5276], ["Zr", 0.513, 0.8473, 0.6451], ["Zr", 0.2171, 0.025, 0.5181], ["Al", 0.004, 0.5221, 0.3309], ["Al", 0.1025, 0.278, 0.7344], ["O", 0.6292, 0.0465, 0.6205], ["Zr", 0.9695, 0.0281, 0.54], ["O", 0.4811, 0.443, 0.3437], ["O", 0.6016, 0.7647, 0.6037], ["Zr", 0.4901, 0.1363, 0.4303], ["O", 0.8209, 0.7292, 0.4589], ["Zr", 0.068, 0.7324, 0.8276], ["O", 0.1323, 0.9771, 0.6821], ["Zr", 0.3064, 0.7012, 0.3907], ["Al", 0.1152, 0.1301, 0.3478], ["O", 0.1106, 0.2387, 0.3909], ["Zr", 0.6036, 0.663, 0.7403], ["O", 0.062, 0.5091, 0.2576], ["Al", 0.6049, 0.5421, 0.3], ["O", 0.4796, 0.9376, 0.4047], ["O", 0.021, 0.9005, 0.4904], ["O", 0.5635, 0.3983, 0.5983], ["O", 0.4881, 0.1687, 0.6431], ["O", 0.6184, 0.1757, 0.3558], ["O", 0.7535, 0.0973, 0.397], ["O", 0.3909, 0.7469, 0.4668], ["O", 0.3801, 0.0958, 0.3656], ["O", 0.3492, 0.5447, 0.3987], ["O", 0.5476, 0.6255, 0.8223], ["O", 0.6563, 0.9038, 0.4746], ["O", 0.0569, 0.3506, 0.7837], ["Zr", 0.3991, 0.3092, 0.7435], ["O", 0.4482, 0.2158, 0.268], ["Al", 0.4123, 0.2549, 0.6078], ["Zr", 0.8373, 0.8976, 0.3223], ["O", 0.8828, 0.8049, 0.2711], ["O", 0.9078, 0.5167, 0.393], ["O", 0.2783, 0.5062, 0.8375], ["O", 0.1917, 0.86, 0.7714], ["O", 0.0863, 0.586, 0.8309], ["Al", 0.5126, 0.9024, 0.4684], ["O", 0.7147, 0.1758, 0.7137], ["Al", 0.6233, 0.7792, 0.8481], ["Zr", 0.5176, 0.5534, 0.5874], ["O", 0.8025, 0.4848, 0.6617], ["O", 0.5028, 0.4471, 0.2494], ["Zr", 0.2105, 0.7261, 0.5893], ["O", 0.3777, 0.5302, 0.6349], ["Zr", 0.8008, 0.4818, 0.7495], ["O", 0.4718, 0.6116, 0.5169], ["O", 0.6353, 0.6933, 0.3009], ["O", 0.3365, 0.2834, 0.6615], ["O", 0.6881, 0.8305, 0.7836], ["O", 0.1587, 0.1563, 0.5058], ["O", 0.687, 0.9281, 0.3074], ["O", 0.2147, 0.803, 0.3723], ["O", 0.813, 0.8461, 0.5415], ["Al", 0.925, 0.4472, 0.6554], ["O", 0.9047, 0.1056, 0.492], ["O", 0.977, 0.4029, 0.5267], ["Al", 0.3788, 0.0714, 0.2958], ["O", 0.1498, 0.544, 0.3551], ["O", 0.8792, 0.0274, 0.6097], ["O", 0.9254, 0.4238, 0.723], ["O", 0.6304, 0.5945, 0.6584], ["Zr", 0.7775, 0.5783, 0.4101], ["Al", 0.0969, 0.8905, 0.6227], ["O", 0.6009, 0.6912, 0.4123], ["O", 0.8771, 0.3628, 0.3185], ["O", 0.4388, 0.7777, 0.3268], ["Al", 0.3988, 0.3122, 0.2952], ["Al", 0.6505, 0.4602, 0.657], ["Zr", 0.6527, 0.7298, 0.4858], ["O", 0.193, 0.397, 0.6893], ["O", 0.0106, 0.6619, 0.3041], ["O", 0.3778, 0.1303, 0.7487], ["Zr", 0.9932, 0.5201, 0.4758], ["O", 0.1036, 0.0199, 0.5852], ["Al", 0.263, 0.3663, 0.6332], ["O", 0.6834, 0.6037, 0.5417], ["O", 0.2348, 0.7432, 0.2583], ["Al", 0.1657, 0.7931, 0.3036], ["O", 0.1612, 0.8497, 0.883], ["O", 0.1512, 0.7843, 0.657], ["O", 0.2886, 0.9934, 0.4513], ["Zr", 0.2544, 0.7792, 0.7154], ["Al", 0.9578, 0.8793, 0.4238], ["O", 0.2165, 0.952, 0.3029], ["Zr", 0.8111, 0.1312, 0.6486], ["O", 0.492, 0.7214, 0.7047], ["O", 0.4145, 0.4999, 0.7416], ["O", 0.6455, 0.258, 0.5509], ["O", 0.8129, 0.8027, 0.7071], ["O", 0.1769, 0.5829, 0.4526], ["Al", 0.3948, 0.8247, 0.259], ["Al", 0.4889, 0.5316, 0.4006], ["O", 0.2414, 0.6143, 0.7454], ["O", 0.3158, 0.7062, 0.6542], ["O", 0.5888, 0.3628, 0.7157], ["Zr", 0.8924, 0.712, 0.5319], ["O", 0.9444, 0.166, 0.7117], ["Al", 0.8868, 0.6917, 0.3076], ["Zr", 0.8364, 0.9795, 0.7515], ["O", 0.4099, 0.3544, 0.816], ["O", 0.683, 0.2985, 0.4444], ["Al", 0.3115, 0.5901, 0.4972], ["O", 0.1904, 0.8798, 0.5678], ["O", 0.9778, 0.9329, 0.7729], ["O", 0.0645, 0.5458, 0.6223], ["O", 0.5195, 0.0375, 0.4946], ["O", 0.9004, 0.7587, 0.3713], ["O", 0.8987, 0.7371, 0.8358], ["Zr", 0.7949, 0.282, 0.3927], ["O", 0.4955, 0.7847, 0.2298], ["Zr", 0.1664, 0.0192, 0.7515], ["O", 0.3566, 0.3562, 0.5686], ["O", 0.3737, 0.1317, 0.5623], ["Zr", 0.526, 0.1272, 0.7102], ["Al", 0.1636, 0.5137, 0.8024], ["H", 0.1338, 0.5971, 0.2505], ["H", 0.5252, 0.4194, 0.2178], ["H", 0.8545, 0.3324, 0.2831], ["H", 0.0975, 0.4547, 0.2541], ["H", 0.864, 0.7734, 0.8609], ["H", 0.7925, 0.8964, 0.9045], ["H", 0.4367, 0.7706, 0.8747], ["H", 0.1988, 0.9225, 0.9055]]}, "definitions": "The barrier for holes is the channel's valence edge less the insulator's, and that for electrons is the insulator's conduction edge less the channel's. By our own rule, the glass's valence edge passes over one filled level for every 20 anions, which in oxides usually puts it 0.2 to 0.7 eV under the highest, and with nitrogen can put it further. Its conduction edge passes over up to as many empty levels that are spread over fewer than ten atoms.", "run_times": ["r²SCAN and HSE06 on the channel in our DFT code, 2 runs (3 to 12 atoms): 17 to 235 s each on 16 vCPUs (AMD EPYC, Intel Xeon).", "melt, quench and vibrations of the glass with PET-MAD, 6 runs (110 atoms): 1,083 to 4,447 s each on 4 vCPUs (AMD EPYC, Intel Xeon).", "r²SCAN relaxation of the glass in our DFT code, 6 runs (110 atoms): 102 to 348 s each on 16 vCPUs (AMD EPYC, Intel Xeon).", "levels of the glass in our DFT code, once with HSE06 and twice with dielectric-dependent PBE0, 6 runs (110 atoms): 188 to 1,112 s each on 16 vCPUs (AMD EPYC, Intel Xeon).", "melt and quench of the film with PET-MAD, 16 runs (166 atoms): 1,392 to 5,990 s each on 4 vCPUs (AMD EPYC, Intel Xeon).", "relaxation of the sheet on the film with PET-MAD and D3, 16 runs (202 atoms): 452 to 1,607 s each on 4 vCPUs (AMD EPYC).", "r²SCAN+rVV10 relaxation of the stack in our DFT code, 16 runs (202 atoms): 108 to 509 s each on 16 vCPUs (AMD EPYC, Intel Xeon)."]}